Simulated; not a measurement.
{"formula": "Pr4O4Se3", "space_group": "Amm2", "property": "electronic permittivity and Born charges", "method": {"name": "HSE06 perturbation theory, with the ions held, on the structure from r²SCAN", "program": "our DFT code", "known_error": "In our tests of HSE06 on 19 crystals without moments, the electronic permittivity was typically 2% from the measured one, and at worst 35% too low, but no tested crystal had 4f in the core."}, "notes": ["The structure's stability wasn't tested in HSE06.", "The remaining notes are on the crystal's structure and ground state.", "Pr is calculated as trivalent, with its 4f electrons held in the core, so their moment and levels are left out. Its PAW file is pslibrary's, regenerated with an added f projector that was set by agreement with VASP.", "Pr's filled 4f level can really lie above the anions' bands, and narrow the gap greatly.", "The gap in r²SCAN is typically 20 to 30% too narrow, by our tests."], "caution": "Some of these results are doubtful; see the notes after them.", "structure": {"cell": {"a": 8.551, "b": 4.058, "c": 13.087}, "sites": [["Pr", "2a", 0, 0, 0], ["Pr", "2b", 0.5, 0, 0.0171], ["Pr", "4c", 0.2366, 0, 0.6838], ["O", "2a", 0, 0, 0.5878], ["O", "2b", 0.5, 0, 0.6154], ["O", "4c", 0.2438, 0, 0.0878], ["Se", "2a", 0, 0, 0.3116], ["Se", "4c", 0.3549, 0, 0.3556]], "relaxed_in": "r²SCAN", "starting_structure": "a measured one from the Crystallography Open Database"}, "values": {"electronic_permittivity": null, "refractive_index": null, "principal_refractive_indices": null, "birefringence": null, "reflectance_below_the_gap": null, "electronic_polarisability_Å3_per_formula_unit": null, "electronic_permittivity_tensor": null, "born_charges_e": null}, "ground_state": {"method": "r²SCAN", "program": "our DFT code", "energy_above_hull_meV_per_atom": 0, "magnetic_order_without_4f_moments": "none"}, "notes_on_the_results": {"notes": ["The field's first k-mesh was too coarse, so HSE06's response is from a finer one.", "The numbers that follow are only as calculated, and are too unsure to count as results. The response to a field didn't converge with the k-points of our usual mesh, nor with those of a finer one.", "Electronic permittivity ε∞, with the ions held: 9.58 along a, 5.25 along b and 4.72 along c, with a mean of 6.52. Well below the gap and above the vibrations, the mean gives a refractive index of 2.553, and the birefringence is 0.923.", "Born charges in e, as means over directions, with their range over an element's sites: Pr +3.84 to +4.26, O −2.85 to −2.80, Se −3.29 to −0.88."]}, "run_times": {"this_property": ["Our DFT code, HSE06 single point (11 atoms, 24 k-points): 63 s on 16 vCPUs (AMD EPYC).", "Our DFT code, HSE06 DFPT permittivity and Born charges with their ground state (11 atoms, 24 k-points): 13 min on 16 vCPUs (AMD EPYC).", "Our DFT code, HSE06 DFPT permittivity and Born charges with their ground state (11 atoms, 96 k-points): 26 min on 32 vCPUs (AMD EPYC).", "Our DFT code, r²SCAN DFPT permittivity and Born charges with their ground state (11 atoms, 24 k-points): 2.4 min on 4 vCPUs (AMD EPYC).", "Our DFT code, r²SCAN DFPT permittivity and Born charges with their ground state, 2 runs (11 atoms): 2.6 min (96 k-points) and 8.3 min (80 k-points, 2,080-point k-mesh for the field's response in a reduced basis, 7,056-point k-mesh for the sum of the electric susceptibility) on 16 vCPUs (AMD EPYC).", "Together these used 20 vCPU-hours."]}}